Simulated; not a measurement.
{"formula": "CaMo13P9", "space_group": "P-6m2", "property": "optical response and colour of a metal", "method": {"name": "r²SCAN", "program": "dft", "known_error": "In our tests on 21 metals, its reflectance near 633 nm missed the measured one by 4 percentage points in the median, but by 19 to 28 in copper, TiN and AuAl₂, and in an earlier test by 38 in VN."}, "notes": ["The spectrum is that of independent particles, without local fields or spin–orbit coupling. The free electrons' damping isn't calculated, but taken as 0.1 eV. The transitions between bands are smeared by 0.1 eV, and their lifetimes, which would smooth peaks and dips, are left out.", "A reflectance is a flat surface's at normal incidence, and the colour is that of its mirror reflection in daylight. They and ε are means over polarisations. The film is free-standing and has that mean ε, and the sunlight is AM1.5G. The sphere is far smaller than the wavelength, and a value for a range is a mean over photon energy.", "The lowest plasmon is taken as the first energy at which ε₁ rises through zero with an ε₂ under 2, or under 5 if that zero is sharp. The strongest peak of energy loss can lie far higher. Over 8 eV ε₁ often grazes zero, so the plasmon can be many eV wide, and another zero could have counted. Its energy hasn't been tested against measurement."], "values": {"unscreened_plasma_energy_of_free_electrons_eV": 2.3, "least_unscreened_plasma_energy_over_polarisations_eV": 1.91, "polarisation_of_plasmon_and_onset": "along c", "lowest_plasmon_eV": 21.97, "interband_onset_eV": null, "reflectance_percent": {"450 nm": 50, "550 nm": 54, "633 nm": 53, "650 nm": 53}, "permittivity_at_633_nm": {"ε1": 3.5, "ε2": 22}, "interband_ε2": {"0.5 eV": 102, "0.75 eV": 53, "1 eV": 48, "1.25 eV": 41, "1.5 eV": 29, "2 eV": 22, "3 eV": 17, "5 eV": 12}, "colour_CIELAB": {"L*": 78, "a*": -1, "b*": 3, "C*": 3}, "sunlight_absorbed_by_an_opaque_piece_percent": 41, "daylight_through_a_10_nm_film_percent": 20, "width_of_hyperbolic_range_eV": 0.0, "absorption_of_a_small_sphere_in_water_um2_per_um3": {"400 to 700 nm": 12, "700 to 1350 nm": 4.3}, "mean_interband_ε2_from_800_to_2500_nm": 50}, "structure": {"cell": {"a": 10.844, "c": 3.308}, "sites": [["Ca", "1a", 0, 0, 0], ["Mo", "1c", "1/3", "2/3", 0], ["Mo", "3k", 0.5737, 0.4263, 0.5], ["Mo", "3k", 0.8566, 0.1434, 0.5], ["Mo", "6l", 0.0546, 0.3843, 0], ["P", "3j", 0.7679, 0.2321, 0], ["P", "3k", 0.1259, 0.8741, 0.5], ["P", "3k", 0.4301, 0.5699, 0.5]], "relaxed_in": "r²SCAN", "starting_structure": "a guess, made by putting other elements into another crystal's structure, and relaxing or resizing it with learned potentials"}, "ground_state": {"method": "r²SCAN", "program": "dft", "energy_above_hull_meV_per_atom": 20, "magnetic_order": "none"}, "notes_on_the_results": {"notes": ["The free electrons' plasma energy is 2.30 eV (1.9 across c and 2.9 along c). The plasmon is given for light polarised along c, where the crystal conducts best. That polarisation's ε₁ first rises through zero at 0.94 eV, but with an ε₂ of 41 that is too damped to count as a plasmon. The lowest zero that is sharp, or has little loss, is the plasmon at 21.97 eV.", "For light polarised along c, the ε₂ of the transitions between bands is already over 1 at 0.3 eV, the lowest energy that is looked at, so no onset is given. A clear window, in which it stays under 1 just above the plasmon, is looked for only where the plasmon lies under 5 eV.", "The absorption of a small sphere of it in water has no strong, clear peak between 0.5 and 5 eV, but rises to 41 μm² per μm³ by 5 eV. The sphere's plasmon needs ε₁ near −3.5 and a small ε₂.", "From 2.86 eV to 3.32 eV, ε₁ is negative for one polarisation and positive for another, and that is the widest of several such stretches. But to count as hyperbolic it has to be larger in size than ε₂ in both, and no such range is 0.05 eV wide. Within that stretch it comes nearest at 2.96 eV, where ε is −1.3 + 17i across c and 5.4 + 16i along c."]}, "run_times": {"this_property": ["r²SCAN single point with independent-particle optics (23 atoms, 208 k-points, 295 bands, k·p interpolation between the k-points): 4.7 min on 4 vCPUs (Intel Xeon)."]}}